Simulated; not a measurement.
{"formula": "AlB", "space_group": "R3m", "property": "Bader charges", "method": {"name": "r²SCAN, with Bader's analysis of the density", "program": "our DFT code", "known_error": "In our tests on over 100 crystals, our DFT code's and VASP's mean charges of an element differed by 0.01 e in the median, and by about 0.3 e at most, in perchlorates, where our DFT code's match a calculation with all the electrons."}, "notes": ["Sites are numbered by element in the order of the structure's list, and are given only where an element's atoms differ by 0.05 e or more.", "A Bader charge is not an oxidation state: in a salt it's usually smaller, and in an alloy it also counts how the atoms share the space.", "Our own script averages the atoms' charges, and gives any maximum of the density on a bond between two like atoms of a non-metal or metalloid to those atoms.", "Electrons between the atoms, as in an electride, count as an atom's unless the density has a maximum there."], "values": {"mean_charges_e": {"Al": 1.08, "B": -1.08}, "charges_of_unlike_sites_e": {"Al1": 0.61, "Al2": 1.56, "B1": -0.54, "B2": -1.63}, "mean_basin_volumes_Å3": {"Al": 11.2, "B": 11.0}}, "structure": {"cell": {"a": 2.997, "c": 17.12}, "sites": [["Al", "3a", 0, 0, 0], ["Al", "3a", 0, 0, 0.4617], ["B", "3a", 0, 0, 0.2232], ["B", "3a", 0, 0, 0.8769]], "relaxed_in": "r²SCAN", "starting_structure": "a calculated one from the Alexandria database"}, "ground_state": {"method": "r²SCAN", "program": "our DFT code", "energy_above_hull_meV_per_atom": 97, "magnetic_order": "none"}, "notes_on_the_results": {"notes": ["The remaining notes are on the crystal's structure and ground state.", "The crystal's relaxation began in space group Cm with 4 atoms in the primitive cell, and ended within 0.03 Å of the higher symmetry of space group R3m."]}, "run_times": {"this_property": ["Our DFT code, r²SCAN single point with Bader charges (4 atoms, 5,324 k-points): 21 s on 4 vCPUs (AMD EPYC)."]}}